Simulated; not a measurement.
{"series": "Two layers of BN, parallel", "what_changes": "the density of added electrons", "about": "These values are gathered from the members' own records, and the series may have further members that aren't given here. A pair of members is compared in the methods that have both. The methods disagree on it if two put it in opposite orders, each by more than any stated margin, and it's otherwise too close to tell if one is within that margin. Signs are counted likewise. A percentage is null where the mean size is within the margin. Agreement between methods doesn't show that they're right.", "quantities": [{"quantity": "the potential's step in the first hollow (Ab Bc), in mV", "methods_and_checks": ["Plane-wave PAW DFT in VASP, for free-standing layers with static nuclei, each in its method's own structure. Each layer's type of structure is assumed, and it may never have been made in that form. A stacking's letters are its planes' sites from the bottom, with capitals for the anions and a space between layers. A step is the electrostatic potential in the vacuum above less that below. With carriers, r²SCAN+rVV10's steps are 38% off those measured in bilayers over one gate, and mostly too high. The atoms are held."], "members": [{"member": "−3×10¹³ electrons/cm²", "r²SCAN+rVV10": 20.0, "LDA": 33.7}, {"member": "−1×10¹³ electrons/cm²", "r²SCAN+rVV10": 55.1, "LDA": 85.0}, {"member": "−0.3×10¹³ electrons/cm²", "r²SCAN+rVV10": 91.4, "LDA": 127.4}, {"member": "0×10¹³ electrons/cm²", "r²SCAN+rVV10": 115.1, "LDA": 151.2}], "agreement": {"margin": 0.5, "all methods": {"on_each_member's_sign": {"agree": 4, "disagree": 0}, "on_each_pair's_order": {"agree": 6, "disagree": 0}}, "LDA against r²SCAN+rVV10": {"on_each_member's_sign": {"agree": 4, "disagree": 0}, "on_each_pair's_order": {"agree": 6, "disagree": 0}, "mean_difference": 28.9, "mean_absolute_difference_as_percent_of_the_mean_size": 41.1, "mean_absolute_difference_in_changes_between_members_as_percent_of_their_mean_size": 22.8}}}, {"quantity": "the energy of the bridge over the first hollow (Ab Bc), in meV per cell"}]}